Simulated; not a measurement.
{"defect": "a vacancy of O", "place": "9.8 Å from the electrode's outer plane at interface 2, in the amorphous SiO₂", "stack": "amorphous SiO₂ between W(110) electrodes with 1.8 more O per nm²", "series": ["A vacancy of O, in a stack of amorphous SiO₂ between W(110) electrodes with 1.8 more O per nm², by its depth", "A vacancy of O in the middle of the oxide, for amorphous SiO₂ between electrodes, by the electrode"], "model": "The clean cell has 210 atoms and an area of 114 Å², with sides of 10.4 and 11.0 Å. It repeats the electrode and the oxide with no vacuum, so it's a shorted capacitor with two interfaces, whose outer planes of metal are 19.6 Å apart. The electrode is 5 atomic planes of bcc W(110). It has r²SCAN's lattice. The oxide has 2 O atoms beyond its formula for each interface. The learned potential PET-MAD melted the oxide and cooled it over 19 ps to its bulk's density, with springs that kept the electrode whole, the silica fully bonded and the layers from mixing. r²SCAN took the lowest of 2 such stacks, tried 28 local disturbances on it (none of the last round lowered it by over 0.06 eV), and relaxed its atoms and period. It is one model, and a real interface has many structures. A barrier comes from a straight line through the oxide's inner potentials, extended towards the metal, though in a glass they can bend. ", "method": "Plane-wave PAW DFT, with waves that fade out about a cutoff of 510 eV and end at 561, a shifted 2×2×1 k-mesh and 0.2 eV of Gaussian smearing, extrapolated to none. The meta-GGA r²SCAN and the screened hybrid HSE06 each relaxed all the atoms, and the meta-GGA LAK is a single point on r²SCAN's structures. Each functional's last run had a search for lower electronic states, and a free spin unless a note says otherwise. A hybrid gives the oxide the widest gap of these, and is the least suited to the metal. The learned potential PET-MAD relaxed 15 starts at this site. r²SCAN relaxed 4 of the resulting forms and the unrelaxed site, and then the lowest with its ions moved as for a higher and a lower charge. HSE06 began from r²SCAN's lowest, from any near rival of another charge, from the unrelaxed site, and with those moves if a level lay near the Fermi level. Before r²SCAN's lowest form was chosen, another learned potential relaxed 64 distortions of the best so far, which gave no new form to try. The lattice is the clean stack's. Every formation energy includes r²SCAN's step to a 4×4×1 mesh, which is +0.00 eV. The oxide's band edges are its bulk's in the same functional, lined up by the potential at its inner atoms. A glass's lie in the tails of its bands. The cell is neutral, so any charge on the defect comes from the electrodes, whose Fermi level sets it. Every value is for this cell's 8.8 × 10¹³ defects per cm², with no correction to a lone defect. Inside the oxide that density favours smaller charges, lowers a positive defect's levels and raises a negative one's. No value has vibrations or temperature.", "known_errors": "Against 10 measured barriers for electrons, in stacks with stoichiometric interfaces, HSE06 was 1.34 eV off on average (42% of their size), mostly too low. That failed our check, as it did no better between like cases than predicting no change. Against 8 measured barriers for electrons, in stacks with oxidised interfaces, HSE06 was 0.80 eV off on average (25% of their size), mostly too low. That failed our check, as it did no better between like cases than predicting no change. A defect's shift of the barrier had the measured sign in 9 of 9 cases in HSE06, as a median over sites, though 7 of those medians were under 0.1 eV. No formation energy or size of a shift was checked. Where this model's barriers differ from a real gate's, a defect inside the oxide can take another charge there, and its energy differs by about its charge times that. In r²SCAN, doubling the cell's area (at one k-point) lowered the formation energies of charged defects inside the oxide by 0.07 to 0.21 eV in HfO₂ (four cases, averaging 3.5% of their mean size) and by 0.4 to 0.5 eV in SiO₂ (three, 23%). It moved two in amorphous Al₂O₃ by −0.1 and +0.7 eV, the second of which had rebuilt the small cell's glass, and two at an interface by up to 0.06 eV. A harder search, from other random starts, agreed within 0.02 eV in 22 of 23 sampled cases, and lowered one O vacancy in a glass by 1.4 eV (23%). Both used only PET-MAD. Further starts from another learned potential lowered 5 of 50 cases by over 0.1 eV, by a median of 0.4 eV (19%) and up to 4.8, and the method says whether this case had those. No search annealed, so a lower form can still be missed, above all in a glass.", "conventions": "A formation energy exchanges atoms with O₂ molecules. Edges and peaks count from the Fermi level, and the near atoms' places from the defect, with z rising through the oxide from interface 1 to 2. The barrier runs from the Fermi level to the oxide's conduction edge, and HSE06's is for its own relaxed stack. The bands' shift fades towards a far electrode because the two are shorted. A peak is one in the density of Kohn–Sham states on the oxide's atoms near the defect, between −5 and +2.8 eV, and isn't a charge transition level. An orbital of both spins that lay wholly on those atoms would count as two states. The defect's charge state counts from the clean site, and is inferred from the count of electrons, the spin and the electrode's gain of Bader electrons, where those agree. Other charge states are given if they were found within 0.7 eV in r²SCAN, or 0.35 in HSE06. The electrode's gain is a tenth to four fifths of the charge, since the oxide's polarisation offsets part of it, and its outer layer can take part. The energy of moving this site's O atom elsewhere is the vacancy's formation energy plus that of the O in its new place, in a separate cell with r²SCAN's structure, so the two don't interact. A negative scavenging energy means that the electrode's interior would take it. An O that is added at the interface often takes another's site and pushes that one along it or into the oxide, so its energy depends on this model's structure.", "the_site_in_the_clean_stack_in_r²SCAN": [{"atom": "O136", "bonds_angstrom": ["Si 1.62", "Si 1.62"], "bader_charge": -1.68}], "formation_energy_eV": {"HSE06": 5.09, "LAK": 5.32, "r²SCAN": 5.33}, "inferred_charge_state": {"HSE06": "0", "LAK": "0", "r²SCAN": "0"}, "scavenging_energies_eV": {"between the electrode's inner atoms": {"HSE06": 5.95, "LAK": 6.03, "r²SCAN": 5.74}}, "moving_its_O_to_the_nearer_interface_eV": {"HSE06": 1.29, "LAK": 1.27, "r²SCAN": 1.21}, "electron_barrier_of_the_clean_interface_eV": {"HSE06": 2.84, "LAK": 2.33, "r²SCAN": 2.57}, "agreement_of_the_functionals": {"formation_energy": "the same sign in all, with a spread of 0.24 eV, or 5% of its mean size"}, "relaxed_structure": {"HSE06": {"bonds_angstrom": {"Si115": {"O85": 1.6, "O158": 1.64, "O84": 1.65, "Si150": 2.35}, "Si150": {"O177": 1.63, "O175": 1.63, "O124": 1.65, "Si115": 2.35}}, "distances_across_the_vacancy_angstrom": {"Si115–Si150": {"now": 2.35, "clean": 2.95}}, "new_bonds_between_host_atoms_angstrom": {"Si115–Si150": 2.35}, "largest_move_of_a_host_atom_angstrom": {"within 5 Å": 0.67, "beyond": 0.23}, "near_atoms_angstrom": {"Si150": [-0.8, -0.73, -0.69], "Si115": [0.24, 1.36, -0.46], "O177": [0.09, -1.99, -0.19], "O124": [-2.3, -0.65, -0.01], "O84": [0.99, 2.02, 0.85], "O85": [1.25, 1.3, -1.71], "O175": [-0.98, -0.95, -2.29], "O158": [-1.0, 2.37, -0.77], "Si111": [0.19, -3.2, 0.89], "O153": [-0.15, -2.55, 2.31], "O126": [-1.03, -0.21, 3.32], "Si172": [-2.03, 2.91, 0.37], "Si161": [-3.61, 0.32, 0.14], "O82": [-3.15, 1.79, 0.63], "Si178": [0.44, 3.08, 1.98], "O186": [-1.16, 3.18, 1.71], "Si179": [-0.03, -1.49, 3.52]}}, "r²SCAN": {"bonds_angstrom": {"Si115": {"O85": 1.6, "O158": 1.64, "O84": 1.65, "Si150": 2.35}, "Si150": {"O175": 1.63, "O177": 1.63, "O124": 1.65, "Si115": 2.35}}, "distances_across_the_vacancy_angstrom": {"Si115–Si150": {"now": 2.35, "clean": 2.95}}, "new_bonds_between_host_atoms_angstrom": {"Si115–Si150": 2.35}, "largest_move_of_a_host_atom_angstrom": {"within 5 Å": 0.64, "beyond": 0.28}}}, "electrons": {"HSE06": {"oxide_edges_nearest_the_defect_in_the_clean_stack_eV": {"valence": -4.66, "conduction": 2.81}, "those_edges_as_the_layer_of_defects_shifts_them_eV": {"valence": -4.66, "conduction": 2.81}, "peaks_that_it_adds_in_that_gap": [{"eV": -3.71, "state": "filled", "states_on_the_near_atoms": 1.8, "mostly_on": ["Si115", "Si150", "O158"]}], "bader_electrons_gained_by_the_electrode": 0.01, "bader_charges": {"Si115": 2.53, "Si150": 2.51}, "their_changes_from_the_clean_stack": {"Si115": -0.81, "Si150": -0.83}, "spin_on_the_near_atoms_muB": 0.0, "shift_of_the_oxide's_bands_eV_by_distance_from_that_interface": {"4 Å": 0.0, "7 Å": -0.01, "10 Å": 0.0, "13 Å": 0.0, "16 Å": 0.0}}, "LAK": {"oxide_edges_nearest_the_defect_in_the_clean_stack_eV": {"valence": -3.92, "conduction": 2.3}, "those_edges_as_the_layer_of_defects_shifts_them_eV": {"valence": -3.93, "conduction": 2.29}, "peaks_that_it_adds_in_that_gap": [{"eV": -3.27, "state": "filled", "states_on_the_near_atoms": 1.8, "mostly_on": ["Si115", "Si150", "O158", "O124"]}], "bader_electrons_gained_by_the_electrode": 0.01, "bader_charges": {"Si115": 2.56, "Si150": 2.53}, "their_changes_from_the_clean_stack": {"Si115": -0.82, "Si150": -0.86}, "spin_on_the_near_atoms_muB": 0.0, "shift_of_the_oxide's_bands_eV_by_distance_from_that_interface": {"4 Å": 0.0, "7 Å": -0.02, "10 Å": -0.01, "13 Å": -0.01, "16 Å": 0.0}}, "r²SCAN": {"oxide_edges_nearest_the_defect_in_the_clean_stack_eV": {"valence": -3.82, "conduction": 2.54}, "those_edges_as_the_layer_of_defects_shifts_them_eV": {"valence": -3.83, "conduction": 2.53}, "peaks_that_it_adds_in_that_gap": [{"eV": -3.13, "state": "filled", "states_on_the_near_atoms": 1.8, "mostly_on": ["Si115", "Si150", "O158", "O124"]}], "bader_electrons_gained_by_the_electrode": 0.01, "bader_charges": {"Si115": 2.54, "Si150": 2.52}, "their_changes_from_the_clean_stack": {"Si115": -0.82, "Si150": -0.84}, "spin_on_the_near_atoms_muB": 0.0, "shift_of_the_oxide's_bands_eV_by_distance_from_that_interface": {"4 Å": 0.0, "7 Å": -0.02, "10 Å": -0.01, "13 Å": -0.01, "16 Å": 0.0}}}, "run_times": ["search of the defect's forms with the learned potential PET-MAD, 3 runs (209 to 211 atoms): 148 to 219 s each on 16 vCPUs (Intel Xeon).", "relaxation with r²SCAN, 20 runs (210 to 211 atoms): 64 to 659 s each on 16 vCPUs (AMD EPYC, Intel Xeon).", "single point with r²SCAN, 8 runs (209 to 211 atoms): 150 to 846 s each on 32 vCPUs (AMD EPYC, Intel Xeon).", "relaxation with r²SCAN, 7 runs (209 atoms): 275 to 642 s each on 32 vCPUs (AMD EPYC, Intel Xeon).", "relaxations with a learned potential, and not DFT, 3 runs (209 to 211 atoms): 10 to 12 s each on one shared H100.", "single point with HSE06, 5 runs (209 to 211 atoms): 118 to 147 s each on one H200.", "relaxation with HSE06, 3 runs (209 to 210 atoms): 37 to 42 s each on one H200.", "single point with LAK, 4 runs (209 to 211 atoms): 445 to 711 s each on 32 vCPUs (AMD EPYC).", "survey of an interstitial's places with the learned potential PET-MAD, 2 runs (211 atoms): 128 to 129 s each on 16 vCPUs (Intel Xeon).", "single point with PBEsol, 3 runs (210 to 211 atoms): 182 to 268 s each on 32 vCPUs (AMD EPYC)."]}